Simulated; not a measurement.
{"formula": "Ca3CoN3", "space_group": "P6_3/m", "property": "magnetic ordering temperature, exchange couplings and magnons", "method": {"name": "r²SCAN linear response, with a classical Monte Carlo", "program": "The DFT code and UppASD 6.0.2", "known_error": "On insulators it came within a fifth of the measured ordering temperature for 10 of 16 in our first test, but within a quarter for only 3 of 11 in a second, where it gave 0.5 to 5 times the measured one."}, "notes": ["These values belong to the calculated collinear order, which may well not be the real one, and another order would have others.", "The spins are turned slightly, with all the electrons free to relax, and the energy is mapped on E = −Σ J e·e over pairs of unit vectors, so a positive J favours parallel spins.", "The response is on a k-mesh of 80 points, with 292 empty bands and a smearing of 0.05 eV.", "The model leaves out anisotropy, which can hold a collinear order against a small gain.", "The Curie–Weiss temperature is much rougher than an ordering temperature, and can have the wrong sign where couplings compete.", "A coupling's neighbours are the number of such pairs that an atom of its first site has, on average.", "With the same couplings, quantum spins S would have mean-field and Curie–Weiss temperatures (S + 1)/S times as large as these classical ones.", "The remaining notes are on the crystal's structure and ground state.", "r²SCAN can choose the wrong magnetic order, or give one to a crystal that really has none."], "caution": "Some of these results are doubtful; see the notes after them.", "values": {"neel_temperature_K": null, "mean_field_temperature_K": null, "curie_weiss_temperature_K": -72, "model_keeps_the_order": false, "magnon_bandwidth_meV": null, "mean_spins_with_what_they_induce_μB": {"Co": 3.87}, "chief_couplings": [{"pair": "Co–Co", "distance_Å": 4.82, "neighbours": 6, "spins": "half opposed", "J_meV": 3.4}, {"pair": "Co–Co", "distance_Å": 4.94, "neighbours": 2, "spins": "opposed", "J_meV": -8.5}, {"pair": "Co–Co", "distance_Å": 7.18, "neighbours": 6, "spins": "67% opposed", "J_meV": -3.0}, {"pair": "Co–Co", "distance_Å": 8.65, "neighbours": 6, "spins": "half opposed", "J_meV": -0.6}]}, "structure": {"cell": {"a": 7.178, "c": 4.942}, "sites": [["Ca", "6h", 0.3609, 0.0762, 0.25], ["Co", "2c", "1/3", "2/3", 0.25], ["N", "6h", 0.097, 0.6971, 0.25]], "relaxed_in": "r²SCAN", "starting_structure": "a calculated one from the Materials Project"}, "ground_state": {"method": "r²SCAN", "program": "dft", "energy_above_hull_meV_per_atom": 0, "magnetic_order": "antiferromagnetic", "kind_of_order_is_decided_in_this_method": false}, "notes_on_the_results": {"notes": ["In this calculation it is an insulator. The moment on N (0.28 μB) counts as induced, and not as a spin.", "All of one atom's couplings add up to: Co +24.2 meV. In such a sum each counts as positive where it favours this order. The model fades them out between 7 and 14 Å, and each sum is of the faded ones, though the chief couplings are given whole. Pairs that the crystal's symmetry relates have different couplings in this order, which no Heisenberg model on a rigid lattice would give. The couplings are therefore averaged, and then add up to: Co +22.8 meV. In the model, parallel spins lie 21 meV per spin above this order, with the structure held.", "Cooled in UppASD, the model ends in a spiral or canted state, 1.5 meV per spin below this order. That gain is 11.3% of the cooled state's energy. In that state the Co–Co pairs at 4.82 Å that are opposed in this order have a mean cosine of +0.48, and the Co–Co pairs at 4.82 Å that are parallel in this order have a mean cosine of −0.48. That is for the averaged couplings. With those that were calculated, a small turn lowers this order's energy.", "In a classical Monte Carlo (UppASD) the cooled state orders at 48 K, against 99 K in mean field. Since that state isn't the collinear order that was calculated, neither of its temperatures is given as a value. Couplings from small turns may not hold so far from the calculated order, so they suggest only that turning some spins would lower it.", "The remaining notes are on the crystal's structure and ground state.", "Learned potentials relaxed some other structures of this formula and put them higher, and DFT didn't calculate them, so one may still be lower.", "The magnetic order is undecided, since the states that were compared may fill their orbitals differently.", "Without a U, the gap in r²SCAN of a compound with moments on an open d shell can be several times too narrow."]}, "run_times": {"this_property": ["r²SCAN single point (28 atoms, 36 k-points, spin-polarised, light settings): 11 s on 16 vCPUs (AMD EPYC).", "r²SCAN single point with exchange couplings (28 atoms, 80 k-points, spin-polarised): 14 min on 32 vCPUs (AMD EPYC).", "UppASD, classical Heisenberg Monte Carlo temperature scan with the model's ground state (4 spins and 212 couplings per cell, supercells of some thousands of spins): 86 s on 16 vCPUs (AMD EPYC).", "Together these used 7.7 vCPU-hours."]}}